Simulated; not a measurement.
{"film": "amorphous silicon oxycarbide with 9% C and no H", "guest": "Ni", "charge": "+1", "method": "Plane-wave PAW DFT in our DFT code, at Γ, in fixed periodic cells with one added atom of the guest. Many starts were proposed by a learned potential, and r²SCAN found every structure here, with a cutoff of 330 eV, coarse grids and a held total spin. Energies are single points at those structures, with a free spin and the program's search for lower electronic states, in r²SCAN, r²SCAN+rVV10 and PBEsol at 570 eV, and in HSE06 and DD-PBE0 at 510 eV. (The cutoffs are smooth, and the program's warnings quote their upper ends, 10% higher.) Another method may prefer another site, spin or path than r²SCAN's. DD-PBE0 is PBE0 with 1/ε∞ of exact exchange, here 0.39. A full shell with a wide gap was tested for a magnetic state only in r²SCAN. There is no spin–orbit coupling, and no thermal or zero-point term. A cell's highest filled and lowest empty Kohn–Sham levels are given where they lie at the guest, shifted for its images, which can put them outside the gap.", "cells": "The film is modelled by 5 periodic cells, with no surface, which were chosen from 12 for a low energy and a wide gap. Each was built from chosen groups, with no dangling bond, by Wooten, Winer and Weaire's bond switching on our own rough springs, at a chosen 2.3 g/cm³, so its chemistry is assumed, and a deposited film has more defects. The learned potential PET-MAD-S 1.6 then relaxed each, with or without a brief anneal, and kept whichever of 50 or more local disturbances lowered it, and r²SCAN+rVV10 relaxed it to zero stress. This record uses 3 of them.", "check_against_measurements": "This film and charge haven't been checked. In the method's main check, which it missed, singly charged ions' barriers in SiO₂ and As₂Se₃ were about a quarter too low. Six looser comparisons were from 56% too low to 31% too high, and four disputed or doubtful measurements were missed by factors of 2 to 9.", "known_errors": "Cells' barriers scatter by a median 21% of their mean. A missed chain leaves a barrier too high, and a missed site too low. Searched twice as hard from another seed, 11 barriers under 2.8 eV moved by a mean of 7% (37% at worst). Higher ones are usually too high: 11 moved by a mean of 12% (39% at worst), mostly downwards. The RPA, at r²SCAN's structures, differed from 113 full shells' barriers by a mean of 4%, and VASP's r²SCAN from 14 barriers by 1%. In cells four times as large, 9 barriers at charge +1 moved by a mean of 1.4%, and 3 other saddles weren't found again. Real films have rarer and deeper traps, and other defects, than a few small cells do.", "film_alone": {"atoms_in_a_cell": {"Si": 42, "C": 10, "O": 64}, "density_g_per_cm3": 2.38, "r²SCAN_permittivity_at_Γ_as_a_median_of_three_cells": {"static": 4.67, "optical": 2.57}, "gap_at_Γ_eV": {"r²SCAN": 5.34, "r²SCAN+rVV10": 5.29, "PBEsol": 4.69, "HSE06": 6.15, "DD-PBE0": 8.11}}, "definitions": "A cell's barrier is the highest top on the lowest chain of hops found that takes the guest from its lowest site to a site at least 10 Å away, and counts from the lowest site. The search, in r²SCAN, pulled the guest from the low sites in many directions, ran elastic bands between some of them, converged the saddles that mattered, and relaxed to both sides of each. The other methods were run only at the first site and r²SCAN's one or two highest tops, so they can miss their own highest. It's that atom's own barrier, with no field and no other defect. The charge is the whole cell's, and the barrier has no correction for its images. The film's strain energy is that of its atoms as they stand, with the guest taken away, over the untouched film. Its lasting change compares the last site with the first, each emptied and relaxed. Two of the film's atoms count as bonded up to 0.33 Å over their covalent radii's sum, unless both are Si, Ge, B or P and they share two or more N, O or C neighbours. A bond is listed as broken or made only if their distance also changes by over 0.5 Å, and a metal's contacts with metals, Si or Ge aren't listed.", "this_charge's_mean_energy_over_the_stablest_at_mid-gap_eV": {"r²SCAN": 0.36, "HSE06": 0.0}, "mean_barrier_eV": {"r²SCAN": 1.26, "r²SCAN+rVV10": 1.28, "PBEsol": 1.17, "HSE06": 1.2, "DD-PBE0": 1.23}, "methods_spread_percent_of_r²SCAN's": 9, "methods_agree_on_the_cells'_order": false, "rates": {"about": "log₁₀ of the rate a second of such a move, from each method's mean barrier, with an assumed prefactor of 10¹³ a second, no field, and the film and the charge unchanged. An error of 0.2 eV is 1.5 powers of ten at 400 °C.", "100 °C": {"r²SCAN": -4.0, "r²SCAN+rVV10": -4.3, "PBEsol": -2.8, "HSE06": -3.2, "DD-PBE0": -3.6, "r²SCAN's_slowest_and_fastest_cells": [-8.5, -0.8]}, "400 °C": {"r²SCAN": 3.6, "r²SCAN+rVV10": 3.4, "PBEsol": 4.2, "HSE06": 4.0, "DD-PBE0": 3.8, "r²SCAN's_slowest_and_fastest_cells": [1.1, 5.4]}}, "by_cell": {"cell 1": {"search": "278 pulls and 17 bands met 78 sites and 34 converged saddles, in 7,643 force calls, of which the last 3,834 gained little or nothing.", "barrier_eV": {"r²SCAN": 1.18, "r²SCAN+rVV10": 1.18, "PBEsol": 1.02, "HSE06": 1.22, "DD-PBE0": 1.25}, "r²SCAN": {"lowest_site": {"film's_bonds_changed": "none", "neighbours_Å": "O 1.93, O 1.95, O 2.06", "guest's_Bader_charge_e": 0.76, "cell's_moment_μB": 1.0, "guest's_Hirshfeld_moment_μB": 0.96, "highest_filled_level": {"over_the_film's_valence_edge_eV": 1.44, "share_on_the_guest": 0.89}, "lowest_empty_level": {"over_the_film's_valence_edge_eV": 3.38, "share_on_the_guest": 0.85}, "film's_strain_energy_eV": 0.45, "atoms_within_3.6_Å_of_the_guest_xyz": "O -1.06 -1.29 0.97; O 0.72 1.65 -0.76; O 1.87 -0.84 0.17; Si 2.20 -0.38 1.72; Si 1.25 2.57 0.55; Si -1.97 -2.34 0.03; C 1.94 1.45 1.87; Si 0.16 2.08 -2.28; Si -0.64 -1.83 2.53; O -1.39 1.66 -2.38; O -2.51 -1.58 -1.26; Si 2.21 -2.39 -0.30; C 0.90 -1.02 3.03; O -0.79 1.27 2.98; O -0.10 3.15 1.24; Si 0.72 0.79 3.26; O 1.45 -2.77 -1.66"}, "highest_top": {"distance_from_the_lowest_site_Å": 7.2, "film's_bonds_changed_since_then": "none", "neighbours_Å": "O 1.89, O 1.92, O 2.10, O 2.40", "guest's_Bader_charge_e": 0.74, "cell's_moment_μB": 1.0, "guest's_Hirshfeld_moment_μB": 0.92, "highest_filled_level": {"over_the_film's_valence_edge_eV": 1.65, "share_on_the_guest": 0.89}, "lowest_empty_level": {"over_the_film's_valence_edge_eV": 3.27, "share_on_the_guest": 0.83}, "film's_strain_energy_eV": 0.82, "atoms_within_3.6_Å_of_the_guest_xyz": "O 0.51 1.80 0.26; O 0.09 -1.35 1.37; O -1.70 -1.19 -0.35; O 1.45 0.74 -1.76; Si -1.87 -0.44 -1.80; O -0.48 -0.93 -2.49; Si 1.58 -0.87 2.02; Si -1.29 -2.21 0.91; O -1.76 1.20 -1.81; Si 1.26 2.26 -1.14; Si 0.61 2.14 1.89; Si 0.74 -0.03 -3.01; C 1.18 0.71 2.97; O -0.96 2.37 2.19; O 3.06 -0.63 1.27"}, "hops": [{"top_eV": 1.1, "neighbours_at_the_top_Å": "O 1.91, O 2.02, O 2.12, O 2.21", "next_site_eV": 0.43, "neighbours_there_Å": "O 1.83, O 1.87, O 2.03", "guest_moves_Å": 2.6, "film's_largest_move_Å": 0.2, "lesser_sites_passed": 1}, {"top_eV": 1.14, "neighbours_at_the_top_Å": "O 1.97, O 2.10, O 2.15, O 2.23, Si 2.41", "next_site_eV": 0.63, "neighbours_there_Å": "O 1.98, O 1.99, O 2.04, O 2.12", "guest_moves_Å": 3.9, "film's_largest_move_Å": 0.2, "lesser_sites_passed": 2}, {"top_eV": 0.88, "neighbours_at_the_top_Å": "O 2.04, O 2.10, O 2.15, O 2.22, O 2.33", "next_site_eV": 0.72, "neighbours_there_Å": "O 1.91, O 1.99, O 2.06, O 2.35", "guest_moves_Å": 1.4, "film's_largest_move_Å": 0.2, "lesser_sites_passed": 1}, {"top_eV": 1.18, "neighbours_at_the_top_Å": "O 1.89, O 1.92, O 2.10, O 2.40", "next_site_eV": 0.61, "neighbours_there_Å": "O 1.89, O 2.00, O 2.01", "guest_moves_Å": 1.8, "film's_largest_move_Å": 0.2}, {"top_eV": 0.96, "neighbours_at_the_top_Å": "O 1.98, O 2.08, O 2.09, Si 2.40", "next_site_eV": 0.51, "neighbours_there_Å": "O 1.86, O 1.93, O 2.19", "guest_moves_Å": 1.6, "film's_largest_move_Å": 0.3}, {"top_eV": 0.89, "neighbours_at_the_top_Å": "O 2.08, O 2.32, O 2.49", "next_site_eV": 0.67, "neighbours_there_Å": "O 1.94, O 1.96", "guest_moves_Å": 2.2, "film's_largest_move_Å": 0.3, "lesser_sites_passed": 1}], "film's_bonds_changed_at_the_end": "none", "lasting_change_in_the_film_eV": 0.0}}, "cell 2": {"search": "439 pulls and 20 bands met 80 sites and 24 converged saddles, in 9,023 force calls, of which the last 3,758 gained little or nothing.", "barrier_eV": {"r²SCAN": 1.02, "r²SCAN+rVV10": 1.07, "PBEsol": 1.14, "HSE06": 0.82, "DD-PBE0": 0.78}, "r²SCAN": {"lowest_site": {"film's_bonds_changed": "none", "neighbours_Å": "O 1.99, O 2.04, O 2.07, O 2.20", "guest's_Bader_charge_e": 0.77, "cell's_moment_μB": 1.0, "guest's_Hirshfeld_moment_μB": 0.94, "highest_filled_level": {"over_the_film's_valence_edge_eV": 1.32, "share_on_the_guest": 0.88}, "lowest_empty_level": {"over_the_film's_valence_edge_eV": 3.62, "share_on_the_guest": 0.82}, "film's_strain_energy_eV": 0.51, "atoms_within_3.6_Å_of_the_guest_xyz": "O 1.83 0.40 0.67; O -1.92 -0.66 -0.21; O 1.05 -0.80 -1.60; O 0.05 0.68 2.10; Si 1.30 -0.38 2.07; Si 0.25 -0.17 -2.90; Si -2.20 -1.46 -1.64; Si -2.97 -0.02 0.95; O -1.29 -0.72 -2.75; O -2.61 1.56 0.75; O 0.39 1.43 -2.78; C 0.75 -2.14 2.36; Si 2.61 -1.43 -1.48; O -1.85 2.18 -1.80; Si -1.12 0.50 3.17; O 0.61 -3.39 -0.27; Si 2.93 1.62 0.90; C -2.32 -0.66 2.54; Si -1.20 -2.30 2.42; O 2.47 2.60 -0.32"}, "highest_top": {"distance_from_the_lowest_site_Å": 5.6, "film's_bonds_changed_since_then": "none", "neighbours_Å": "O 1.96, O 2.16, O 2.16, O 2.39, Si 2.42, O 2.47", "guest's_Bader_charge_e": 0.76, "cell's_moment_μB": 1.0, "guest's_Hirshfeld_moment_μB": 0.92, "highest_filled_level": {"over_the_film's_valence_edge_eV": 1.78, "share_on_the_guest": 0.92}, "lowest_empty_level": {"over_the_film's_valence_edge_eV": 3.41, "share_on_the_guest": 0.81}, "film's_strain_energy_eV": 0.69, "atoms_within_3.6_Å_of_the_guest_xyz": "O -1.05 -0.27 1.63; O -1.86 -0.95 -0.53; O 1.77 -0.32 -1.20; O 1.09 2.11 -0.25; Si 2.23 0.92 -0.16; O 2.08 0.23 1.30; Si -1.73 -1.63 0.96; O -0.06 -1.90 -2.20; Si -1.65 -1.67 -1.97; O -0.76 -2.89 0.88; Si 1.32 -1.14 -2.60; Si -1.45 0.53 3.00"}, "hops": [{"top_eV": 0.7, "neighbours_at_the_top_Å": "O 1.93, O 2.07, O 2.26", "next_site_eV": 0.19, "neighbours_there_Å": "O 1.96, O 2.00, O 2.04, O 2.06", "guest_moves_Å": 2.0, "film's_largest_move_Å": 0.1}, {"top_eV": 0.86, "neighbours_at_the_top_Å": "O 1.97, O 2.07, O 2.44", "next_site_eV": 0.53, "neighbours_there_Å": "O 1.98, O 2.03, O 2.10", "guest_moves_Å": 3.0, "film's_largest_move_Å": 0.2, "lesser_sites_passed": 3}, {"top_eV": 1.02, "neighbours_at_the_top_Å": "O 1.96, O 2.16, O 2.16, O 2.39, Si 2.42, O 2.47", "next_site_eV": 0.16, "neighbours_there_Å": "O 1.95, O 2.04, O 2.06", "guest_moves_Å": 2.9, "film's_largest_move_Å": 0.4, "lesser_sites_passed": 2}, {"top_eV": 0.97, "neighbours_at_the_top_Å": "O 2.00, O 2.48, O 2.49", "next_site_eV": 0.34, "neighbours_there_Å": "O 2.03, O 2.06, O 2.47", "guest_moves_Å": 5.2, "film's_largest_move_Å": 0.2, "lesser_sites_passed": 3}], "film's_bonds_changed_at_the_end": "none", "lasting_change_in_the_film_eV": 0.0}}, "cell 3": {"search": "385 pulls and 29 bands met 103 sites and 21 converged saddles, in 9,446 force calls, of which the last 3,921 gained little or nothing.", "barrier_eV": {"r²SCAN": 1.59, "r²SCAN+rVV10": 1.59, "PBEsol": 1.35, "HSE06": 1.56, "DD-PBE0": 1.67}, "r²SCAN": {"lowest_site": {"film's_bonds_changed": {"broken": {"Si–O": 1}, "made": {"Si–O": 1}}, "neighbours_Å": "O 1.87, O 2.01, O 2.15", "guest's_Bader_charge_e": 0.77, "cell's_moment_μB": 1.0, "guest's_Hirshfeld_moment_μB": 0.96, "highest_filled_level": {"over_the_film's_valence_edge_eV": 2.38, "share_on_the_guest": 0.9}, "lowest_empty_level": {"over_the_film's_valence_edge_eV": 4.18, "share_on_the_guest": 0.67}, "film's_strain_energy_eV": 1.37, "atoms_within_3.6_Å_of_the_guest_xyz": "O -0.89 -1.62 -0.27; O 1.03 1.68 0.41; O -0.54 0.47 -2.03; O -0.25 -0.91 2.62; Si -0.03 2.94 0.09; O 1.21 -2.57 1.10; Si -1.57 1.74 -2.10; Si -2.31 -2.17 -0.04; Si -0.29 -0.73 -3.11; O 1.16 -1.29 -2.71; Si 2.47 1.64 1.27; O -0.80 2.88 -1.31; O 2.50 0.37 2.26; Si 0.61 -2.34 2.57; O -1.23 3.13 1.16; O -0.22 1.86 3.05; O -2.99 1.29 -1.48"}, "highest_top": {"distance_from_the_lowest_site_Å": 4.6, "film's_bonds_changed_since_then": "none", "neighbours_Å": "O 1.94, O 2.01, O 2.03", "guest's_Bader_charge_e": 0.78, "cell's_moment_μB": 1.0, "guest's_Hirshfeld_moment_μB": 0.98, "highest_filled_level": {"over_the_film's_valence_edge_eV": 1.03, "share_on_the_guest": 0.84}, "lowest_empty_level": {"over_the_film's_valence_edge_eV": 3.18, "share_on_the_guest": 0.82}, "film's_strain_energy_eV": 1.8, "atoms_within_3.6_Å_of_the_guest_xyz": "O -0.56 1.12 1.49; O -0.58 1.76 -0.78; O 0.28 -0.33 -1.98; Si -2.01 1.27 -0.08; O 2.46 0.07 -1.05; O -1.63 -2.19 -1.26; Si 2.80 1.06 0.19; C -2.52 0.31 -1.64; O 2.59 0.23 1.55; O 1.88 2.38 0.03; Si 0.46 2.97 -0.46; Si -1.08 0.07 -2.86; Si 1.81 0.05 -2.55; O -2.86 0.49 1.40; Si -1.74 1.19 2.54; Si -3.06 -1.38 -1.20"}, "hops": [{"top_eV": 1.59, "neighbours_at_the_top_Å": "O 1.94, O 2.01, O 2.03", "next_site_eV": 0.94, "neighbours_there_Å": "O 2.02, O 2.10, O 2.17, O 2.28", "guest_moves_Å": 5.2, "film's_largest_move_Å": 2.4, "lesser_sites_passed": 3}, {"top_eV": 1.46, "neighbours_at_the_top_Å": "O 2.09, O 2.12, O 2.39", "next_site_eV": 0.85, "neighbours_there_Å": "O 1.98, O 2.01, O 2.07", "guest_moves_Å": 5.3, "film's_largest_move_Å": 0.1, "lesser_sites_passed": 2}, {"top_eV": 1.47, "neighbours_at_the_top_Å": "O 1.92, O 2.07", "next_site_eV": 1.32, "neighbours_there_Å": "O 1.93, O 2.02, O 2.17", "guest_moves_Å": 2.6, "film's_largest_move_Å": 0.3}], "film's_bonds_changed_at_the_end": {"broken": {"Si–O": 1}, "made": {"Si–O": 1}}, "lasting_change_in_the_film_eV": -0.89}}}, "run_times": ["further relaxations at one charge, in r²SCAN at the searches' cutoff, in our DFT code, 3 runs (117 atoms): 134 to 162 s each on one H100.", "a stretch of the search for hops, in r²SCAN at the searches' cutoff, in our DFT code, 3 runs (117 atoms): 2,492 to 3,085 s each on one H100.", "bands that could complete a lower chain, in r²SCAN at the searches' cutoff, in our DFT code, 3 runs (117 atoms): 37 to 85 s each on one H100.", "single points in r²SCAN, with the search for lower states, in our DFT code, 9 runs (116 to 117 atoms): 97 to 974 s each on 8 vCPUs (AMD EPYC 9755, Intel Xeon Platinum 8488C).", "single points in r²SCAN, then r²SCAN+rVV10, then PBEsol, with the search for lower states, in our DFT code, 9 runs (117 atoms): 156 to 304 s each on 8 vCPUs (AMD EPYC 9755).", "single points in HSE06, then DD-PBE0, with the search for lower states, in our DFT code, 9 runs (117 atoms): 29 to 43 s each on one H100.", "relaxations of the film with the guest taken out, in r²SCAN at the searches' cutoff, in our DFT code, 3 runs (116 atoms): 97 to 173 s each on 4 vCPUs (AMD EPYC 9755)."]}